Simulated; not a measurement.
{"formula": "Tl2CrPaSe4", "space_group": "P2/m", "property": "magnetic ground state among collinear orders", "method": {"name": "r²SCAN+rVV10", "program": "dft", "known_error": "On compounds of Ce, Yb and the actinides in our tests, it told rightly whether a magnet has a net moment or is an antiferromagnet in 29 of 41, and gave moments to 30 of 43 that have no magnetic order. Its competing phases and elements may have used any of our builds. Put on one zero, their energies agreed within 0.13 meV per atom in nine of ten, but about one magnetic run in fifty ended in another state."}, "notes": ["The moments are spins alone, and a site's is that within a sphere whose radius is about 0.4 of its atom's shortest bond.", "A label such as Tl2 counts that element's sites, in the structure's order.", "The values with spin–orbit coupling rest on a further run, with no atom moved and the spins started along c. All the others leave it out.", "The polarisation is averaged over about 0.1 eV.", "Few compounds of Pa have been made, so a missing competing phase is likelier than usual.", "A partly filled 5f shell has several states in r²SCAN, and a calculation can end in one that is up to 0.1 eV per atom above the lowest, with another gap and another ranking of the magnetic orders.", "The moments on protactinium are the spins alone, without the orbital moment, which opposes the spin and is usually as large or larger. The real moments on protactinium, and their order, may be quite different, or they may vanish.", "Without a U, r²SCAN+rVV10 can turn an insulating sulfide or selenide with moments into a metal, as r²SCAN did GaV₄S₈ in our tests, though most such metals had no gap in HSE06 either.", "r²SCAN+rVV10 can give a metal moments that are too large, or that the real one lacks, and can choose the wrong order.", "r²SCAN puts the magnetic metals Cr, Fe and Co too low in energy beside many of their compounds, so this crystal's energy above the hull may be too high."], "caution": "Some of these results are doubtful; see the notes after them.", "values": {"magnetic_order": "ferromagnetic", "kind_of_order_is_decided_in_this_method": true, "net_moment_μB_per_formula_unit": 5.0, "magnetisation_T": 0.27, "site_moments_μB": {"Tl2": 0.03, "Cr": 3.62, "Pa": 0.83, "Se1": -0.07}, "spin_polarisation_at_fermi_level_percent": 100, "whole_band_gap_of_the_insulating_spin_eV": 1.49, "with_spin_orbit": {"sizes_of_spin_moments_μB": {"Cr": 3.63, "Pa": 0.73}, "net_spin_moment_μB_per_formula_unit": 4.93}, "without_it_on_the_same_k_points": {"sizes_of_spin_moments_μB": {"Cr": 3.62, "Pa": 0.83}, "net_spin_moment_μB_per_formula_unit": 5.0}, "list_of_orders": [{"order": "parallel spins", "energy_meV_per_magnetic_atom": 0}, {"order": "spins opposed in none of the Cr–Pa pairs at 3.95 Å and half at 8.19 Å", "energy_meV_per_magnetic_atom": 6.1}, {"order": "spins opposed in none of the Cr–Pa pairs at 3.95 Å and all at 8.19 Å", "energy_meV_per_magnetic_atom": 11.5}, {"order": "spins opposed in half of the Cr–Pa pairs at 3.95 Å and half at 8.19 Å (0.7 μB on Pa)", "energy_meV_per_magnetic_atom": 22}, {"order": "Cr opposed to Pa (spins opposed in all of the Cr–Pa pairs at 3.95 Å and all at 8.19 Å) (0.5 μB on Pa)", "energy_meV_per_magnetic_atom": 30}]}, "structure": {"cell": {"a": 6.81, "b": 3.985, "c": 8.242, "beta": 107}, "sites": [["Tl", "1a", 0, 0, 0], ["Tl", "1e", 0.5, 0.5, 0], ["Cr", "1f", 0, 0.5, 0.5], ["Pa", "1g", 0.5, 0, 0.5], ["Se", "2m", 0.2135, 0, 0.6882], ["Se", "2n", 0.2601, 0.5, 0.2891]], "relaxed_in": "r²SCAN+rVV10", "starting_structure": "a calculated one from the Alexandria database"}, "ground_state": {"method": "r²SCAN+rVV10", "program": "dft", "energy_above_hull_meV_per_atom": 43}, "notes_on_the_results": {"notes": ["By their coarse meshes of k-points, the list's energies can be several meV off.", "This is the lowest state found from 12 collinear starts. The list's distances and energies, per Cr or Pa atom, are from rougher runs with fewer k-points, on the structure relaxed from parallel spins. With the two compared states relaxed and with the full k-points, the best other state of short period (spins opposed in none of the pairs at 3.95 Å and all at 8.19 Å) lies 10.8 meV per Cr or Pa atom higher. An order that turns over less often, as with two layers up and two down, or unevenly, as with one spin in four, lies closer to parallel spins, at +6.5 meV per Cr or Pa atom with the full k-points, but isn't counted as the best other state. The list leaves out further states, from +32 up.", "It is a half-metal, with its gap in the minority spin. r²SCAN puts the filled 5f levels of protactinium too high and the empty ones too low, which can close a gap, and then makes its magnetic order and spin polarisation unreliable."]}}